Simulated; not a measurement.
{"formula": "Ca2YbSbO6", "space_group": "Pc", "property": "effective masses", "method": {"name": "r²SCAN without spin–orbit coupling or phonons, as the bare bands' conductivity masses, averaged over each edge's carriers at 300 K", "program": "The DFT code and BoltzTraP2 26.3.1"}, "notes": ["A carrier's mass is the harmonic mean over directions.", "The distance to the next band is the least at one k-point, among the states within 0.1 eV of the edge.", "A density-of-states mass is that of one band with both spins which would hold as many carriers.", "Spin–orbit coupling on its heavy atoms can change the masses markedly.", "The moments are held in their order, which a real crystal may have lost at 300 K. Another order, even of nearly the same energy, can halve or double a heavy mass.", "Values are capped at 50 mₑ. A heavier mass is only rough, and the interpolation's noise can make it far too light.", "Coordinates of k are in the reciprocal axes of the conventional cell.", "The remaining notes are on the crystal's structure and ground state.", "r²SCAN binds trivalent Yb too weakly, by about 0.6 eV for each Yb atom beyond its usual error, and divalent YbCl₂ by 0.4, in our tests against measurement. It also puts Yb's filled 4f levels too high, which narrows the gap of a compound of divalent Yb or closes it.", "Beside the open 4f shell of trivalent Ce, Eu or Yb, the gap in r²SCAN usually opens at the 4f levels, and was 4 to 8 times too narrow in our tests on five oxides.", "With spin–orbit coupling a gap in r²SCAN is usually too narrow, so it needn't be nearer the real one than the gap without.", "r²SCAN can choose the wrong magnetic order, or give one to a crystal that really has none."], "caution": "Some of these results are doubtful; see the notes after them.", "values": {"electron_mass_mₑ": "over 50", "electron_masses_by_direction_mₑ": {"along b": "over 50", "at 12° from the normal to the ab plane": "over 50", "at 12° from a": "over 50"}, "electron_density_of_states_mass_mₑ": 27, "effective_density_of_conduction_states_at_300_K_per_cm3": 3.4e+21, "conduction_bottom_at": "zone-boundary point k = (0.5, 0.5, 0)", "distance_to_the_next_conduction_band_of_its_spin_eV": 0.0, "distance_to_the_conduction_bottom_of_the_other_spin_eV": 3.32, "hole_mass_mₑ": 13, "hole_masses_by_direction_mₑ": {"normal to the bc plane": 10, "along b": 13, "along c": 16}, "hole_density_of_states_mass_mₑ": 4.9, "effective_density_of_valence_states_at_300_K_per_cm3": 2.7e+20, "valence_top_at": "zone-boundary point k = (0.5, 0, 0)", "distance_to_the_next_valence_band_of_its_spin_eV": 0.0, "distance_to_the_valence_top_of_the_other_spin_eV": 0.22}, "structure": {"cell": {"a": 5.533, "b": 5.817, "c": 9.692, "beta": 123.83}, "sites": [["Ca", "2a", 0, 0.2017, 0], ["Ca", "2a", 0.2292, 0.2515, 0.7437], ["Yb", "2a", 0.4483, 0.3055, 0.4763], ["Sb", "2a", 0.7349, 0.2394, 0.2501], ["O", "2a", 0.009, 0.4923, 0.8401], ["O", "2a", 0.0891, 0.0659, 0.3107], ["O", "2a", 0.395, 0.4089, 0.2132], ["O", "2a", 0.5092, 0.0571, 0.6705], ["O", "2a", 0.6231, 0.3289, 0.024], ["O", "2a", 0.822, 0.1733, 0.4776]], "relaxed_in": "r²SCAN", "starting_structure": "a guess, made by putting other elements into another crystal's structure, and relaxing or resizing it with learned potentials"}, "ground_state": {"method": "r²SCAN", "program": "dft", "energy_above_hull_meV_per_atom": 0, "magnetic_order": "ferromagnetic", "kind_of_order_is_decided_in_this_method": false}, "notes_on_the_results": {"notes": ["Electrons, whose edge lies at the zone-boundary point k = (0.5, 0.5, 0): 170 mₑ along b, 300 at 12° from the normal to the ab plane and 850 at 12° from a, with a harmonic mean of 280. Their density-of-states mass, that of one band with both spins which would hold as many carriers as all their valleys do, is 26.6 mₑ. At the edge's own wavevector, the next band of its spin lies 0.02 eV higher. Among the states within 0.1 eV of the edge, that vertical distance falls to zero. The other spin's edge lies about 3.32 eV higher.", "The gap of these bands, 0.94 eV, is well under HSE06's, 4.59, so their edges may be other states than the real ones, or have other shapes.", "The remaining notes are on the crystal's structure and ground state.", "The magnetic order is undecided, since the lowest states are too close to rank with confidence."], "on_the_method": {"known_error": "We have no test on magnets or on bands as narrow as its electrons' and holes', whose masses depend strongly on the functional, and whose real carriers often hop as small polarons."}}, "run_times": {"this_property": ["r²SCAN single point with band energies, 5 runs (20 atoms, 150 k-points, spin-polarised): from 49 s (bands at 138 k-points) to 3.7 min (bands at 320 k-points) on 16 vCPUs, summing to 9.1 min.", "BoltzTraP2, band interpolation and Boltzmann transport (20 atoms, 14 bands, 161 irreducible k-points): 5 s on 4 vCPUs (AMD EPYC).", "Together these used 2.4 vCPU-hours."]}}